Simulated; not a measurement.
{"material": "amorphous Zr₇₂Zn₂₈ oxide", "nominal_atomic_percent": {"O": 63.24, "Zn": 10.29, "Zr": 26.47}, "how_its_cells_were_made": "The learned potential PET-MAD-S 1.6 cooled 6 melts of about 98 atoms (starting temperature 3300 to 3900 K) at 73 to 250 K/ps, with its pressure corrected to DFT's, to 45% of their starting temperature, and then to 300 K in a few ps. VASP, in r²SCAN+rVV10 without spin, then relaxed each glass's atoms and volume at 0 K. Springs kept the hot anions from pairing. So fast a quench leaves more disorder than a real glass has, and the composition may really crystallise or unmix.", "cell": "Number 1 of 6. One cell's values scatter about the glass's.", "atoms_in_the_cell": {"O": 62, "Zn": 10, "Zr": 26}, "structure": {"method": "A learned potential's quench, last relaxed in r²SCAN+rVV10 by our DFT code.", "cubic_cell_side_angstrom": 10.769, "positions_angstrom": {"O": [[3.41, 1.42, 5.83], [0.26, 2.63, 6.05], [5.43, 3.83, 5.52], [7.64, 7.13, 0.36], [9.95, 5.9, 10.72], [7.48, 4.31, 2.79], [5.85, 9.03, 3.98], [9.86, 8.25, 7.71], [8.71, 1.23, 0.37], [5.18, 6.85, 6.1], [9.62, 2.44, 2.94], [4.63, 3.14, 3.02], [1.88, 3.65, 3.51], [7.13, 6.91, 8.49], [3.12, 0.79, 2.67], [1.2, 2.81, 9.08], [7.4, 4.44, 0.17], [1.29, 5.6, 9.04], [8.38, 9.27, 9.89], [8.16, 9.65, 1.83], [3.49, 0.59, 10.66], [0.06, 8.27, 10.1], [5.3, 7.83, 1.31], [5.45, 9.07, 9.57], [10.41, 3.59, 0.81], [6.02, 0.98, 4.71], [5.55, 10.43, 1.43], [6.93, 8.77, 6.51], [10.39, 0.14, 6.34], [7.82, 0.34, 7.18], [3.02, 4.4, 6.39], [4.89, 5.15, 0.96], [6.83, 1.78, 2.4], [9.46, 2.75, 8.48], [6.47, 3.66, 8.08], [8.16, 2.54, 5.42], [5.37, 1.24, 7.71], [9.0, 7.9, 5.17], [2.6, 8.47, 9.49], [10.69, 9.24, 1.74], [2.92, 9.14, 4.25], [5.49, 6.28, 3.52], [1.96, 5.84, 1.17], [5.45, 2.54, 10.75], [0.82, 1.03, 3.74], [2.98, 6.4, 3.79], [10.55, 10.74, 9.12], [0.62, 5.87, 5.74], [0.79, 0.69, 1.06], [2.88, 8.84, 1.69], [7.83, 7.16, 3.03], [4.38, 9.45, 6.91], [10.74, 6.79, 3.18], [3.85, 3.47, 8.87], [4.56, 6.03, 8.84], [9.36, 5.53, 8.21], [0.41, 9.13, 4.19], [1.67, 8.45, 6.56], [1.91, 0.1, 7.79], [7.82, 5.58, 5.73], [2.7, 3.05, 1.07], [8.62, 10.42, 4.34]], "Zn": [[3.19, 2.15, 4.09], [4.24, 5.44, 5.2], [2.78, 2.24, 9.98], [7.46, 5.19, 7.57], [0.04, 5.7, 1.65], [1.57, 6.98, 10.43], [1.33, 4.1, 5.43], [9.63, 6.19, 6.3], [2.89, 5.18, 8.2], [7.84, 2.29, 7.51]], "Zr": [[6.93, 7.18, 4.95], [9.84, 10.37, 0.22], [0.84, 2.39, 2.07], [5.37, 7.65, 7.96], [0.24, 1.55, 7.87], [4.65, 1.6, 1.5], [4.3, 8.02, 3.08], [9.03, 7.24, 9.51], [1.36, 7.38, 4.7], [2.77, 10.18, 6.1], [6.83, 8.97, 0.35], [4.49, 2.87, 7.04], [10.54, 4.33, 9.47], [6.65, 3.07, 4.16], [5.99, 10.69, 6.44], [1.54, 10.13, 2.7], [8.36, 2.93, 1.29], [9.47, 8.43, 3.16], [3.81, 9.45, 10.74], [8.93, 9.52, 6.44], [5.57, 4.29, 9.9], [6.89, 10.62, 3.16], [6.71, 5.93, 1.75], [3.26, 4.71, 2.14], [0.9, 9.11, 8.4], [9.86, 1.51, 4.79]]}}, "density": {"method": "The volume that VASP's r²SCAN+rVV10 gave after the learned potential's quench.", "known_error": "It was 4% from the measured density (root mean square) in 45 oxide glasses and dense films.", "g_per_cm3": 5.34}, "thermal_conductivity": {"method": "Calculated by the harmonic theory of Allen and Feldman, in r²SCAN+rVV10 without spin, by our plane-wave PAW DFT code. That relaxed the cell's atoms again at its volume, to 0.003 eV/Å, and found its force constants by perturbation theory, at 500 eV and Γ. They were interpolated to 4×4×4 wavevectors, with the long-ranged forces of the Born charges. A mode's diffusivity sums its couplings to the others by the heat flux, and we gave that sum's delta function a Gaussian's standard deviation of 1.1 meV, which is four spacings of the lower half of the modes. The modes have Bose–Einstein statistics, and the structure is frozen at every temperature. Anharmonicity, the long free paths of sound waves, any electrons' heat and a film's interfaces are left out.", "known_error": "It usually reads low, and it failed its check on films. For about 55 bulk oxide glasses at room temperature, it gave a median 0.8 of the measured value, and 0.65 to 1.1 for eight in ten. About a quarter of those were measured as diffusivities, which we multiplied by our own heat capacities. For 19 oxide and nitride films the median was 0.8 too, but that range was 0.5 to 1.6, and it predicted the changes between one laboratory's films no better than assuming none. In–Zn and In–Ga–Zn oxides read 0.45 to 0.75, and no oxide of Hf or Zr could be checked. Other temperatures are nearly unchecked, and the cold values can be much lower still, as Si₃N₄'s was at 100 K.", "at_300_k_w_per_m_k": 0.925, "along_x_y_and_z_at_300_k_w_per_m_k": [0.951, 0.921, 0.903], "by_temperature_w_per_m_k": {"100 K": 0.461, "150 K": 0.644, "200 K": 0.773, "250 K": 0.863, "300 K": 0.925, "400 K": 1.0, "500 K": 1.04, "600 K": 1.07}}, "dielectric_response": {"method": "Perturbation theory in r²SCAN+rVV10 by our DFT code, on a shifted 2×2×2 mesh, with the ions' part from the harmonic modes at Γ. One soft mode can dominate that part in a cell.", "known_error": "These weren't themselves checked against measurements. In 356 oxide cells both constants were a median 2% above those of a method in VASP, whose static constant erred by about 25% against measured oxides. That one was 1.6 to 1.8 times too high for five of nine films with much La or Zr, and only 0.4 to 0.6 of the four highest measured constants, those of Nb₂O₅, SrTa₂O₆, LaLuO₃ and a bismuth borate.", "electronic_dielectric_constant": 4.4, "static_dielectric_constant": 20.9, "mean_born_charges_e": {"O": -2.48, "Zn": 2.23, "Zr": 5.05}}, "notes_on_the_results": {"remarks": ["1 of the 6 melts showed Bragg peaks at first, and ended amorphous only when cooled again, faster."]}, "run_times": ["r²SCAN+rVV10 relaxation, perturbation theory with a field and Allen–Feldman sums in our DFT code (98 atoms): 696 s on 16 vCPUs (AMD EPYC)."]}